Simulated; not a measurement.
{"formula": "MgHgSe2", "space_group": "P3m1", "property": "point defect", "of": {"defect": "Mg on Hg's site"}, "method": {"name": "HSE06 supercell at one k-point, with the atoms held where r²SCAN+rVV10 left them after a search in PBEsol, and corrected for its size", "program": "VASP 6.6.1, with our DFT code for the band gap and the permittivities, and pydefect 0.10.1 for the correction"}, "notes": ["Charges from +2 to −2 were calculated, in a supercell of 48 atoms whose images lie 11.0 Å apart. There, at one mean-value k-point, away from Γ, VASP relaxed 17 defect structures with PBEsol, and then, with r²SCAN+rVV10, the best at each charge that the defect held. A relaxation stops, often at its first step in the second functional, once it is predicted to gain under 4 meV more in the first or 8 meV in the second, and that gain is counted. One that runs out of steps may have up to 50 meV left. The size correction (after Kumagai and Oba) uses a static permittivity of 10.8 to 13.1 by axis.", "An electron that might trap itself beside it wasn't sought. Only the nearest neighbours are listed, so longer bonds may be left out.", "The remaining notes are on the crystal's structure and ground state.", "Without spin–orbit coupling, a narrow gap in r²SCAN+rVV10 of a compound of Sb, Te, Hg or Tl can be too wide as well as too narrow."], "caution": "Some of these results are doubtful; see the notes after them.", "structure": {"cell": {"a": 4.279, "c": 6.94}, "sites": [["Mg", "1a", 0, 0, 0], ["Hg", "1b", "1/3", "2/3", 0.4892], ["Se", "1a", 0, 0, 0.6283], ["Se", "1b", "1/3", "2/3", 0.106]], "relaxed_in": "r²SCAN+rVV10", "starting_structure": "a calculated one from the Open Quantum Materials Database"}, "values": {"host_band_gap_eV": 1.15, "stable_charges": [0], "transition_levels": []}, "ground_state": {"method": "r²SCAN+rVV10", "program": "our DFT code", "energy_above_hull_meV_per_atom": 38, "magnetic_order": "none"}, "notes_on_the_results": {"notes": ["VASP then ran HSE06 on one of the defect's structures and on the perfect cell, with the atoms held. Those are the states that were stable in r²SCAN or might become so, and the hybrid hasn't tested any other charge. The valence-band top is the perfect cell's highest level, moved by r²SCAN's step from its k-point to the true top, and the gap of 1.1 eV is HSE06's by our DFT code. These values leave out spin–orbit coupling, which narrows the ground state's gap by 0.09 eV.", "The defect is neutral at every Fermi level, with no level found in the gap. No positive state was found to be stable in the gap. No negative state was found to be stable in the gap.", "Counting from the valence-band top, the study from r²SCAN+rVV10's energies, in the same gap, has no level in the gap.", "At a charge of 0, it has 4 Se at 2.55 Å, where Hg had 4 Se at 2.65 Å.", "Another form of this crystal is 3 meV per atom lower, so this one may be unstable to a distortion that this supercell can't hold."], "on_the_method": {"known_error": "This sort of defect wasn't checked systematically, but donors' levels deeper than 0.1 eV were 0.3 eV from measured ones on average, and anion vacancies' 0.5 eV."}}, "run_times": {"this_property": ["Our DFT code, r²SCAN single point, 2 runs (4 atoms): 5 s (108 k-points) and 10 s (450 k-points) on 4 vCPUs (AMD EPYC).", "Our DFT code, r²SCAN single point with band energies, 2 runs (4 atoms, 243 k-points): 5 s (bands at 4 k-points) and 13 s (bands at 173 k-points) on 4 vCPUs (AMD EPYC).", "Our DFT code, HSE06 single point (4 atoms, 196 k-points): 22 s on 16 vCPUs (AMD EPYC).", "Our DFT code, r²SCAN single point with band energies (4 atoms, 240 k-points, bands at 4 k-points): 7 s on 4 vCPUs (AMD EPYC).", "Our DFT code, r²SCAN DFPT Γ-point phonons, permittivity and Born charges with their ground state (4 atoms, 450 k-points, further k-points of its own for the field's response): 26 s on 16 vCPUs (AMD EPYC).", "pydefect, finite-size charge corrections, 14 runs: 2 s each on 4 vCPUs (AMD EPYC), summing to 28 s.", "Its runs, timed or not, include those on the perfect crystal, and the semilocal search for the defect's structures."]}}